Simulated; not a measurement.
{"formula": "MgCdTe2", "space_group": "Cm", "property": "electric field gradients and quadrupole couplings", "method": {"name": "r²SCAN+rVV10", "program": "dft", "known_error": "In our tests on 74 crystals, 83 quadrupole couplings of various elements lay typically 10% from the measured ones, and within 25% four times in five, though small ones can be far off."}, "notes": ["The gradients are for atoms at rest. Vzz is the tensor's principal value of largest size. A coupling is the size of eQVzz/h, for the isotope's tabulated quadrupole moment Q (Stone, IAEA, INDC(NDS)-0833, 2021). A site's number counts its element's sites in the structure's order.", "Spin–orbit coupling is left out, which can move the gradients at and beside Te. In our tests it moved some heavy elements' by next to nothing, and Bi's in Bi₂Se₃ by over half.", "The remaining notes are on the crystal's structure and ground state.", "The gap in r²SCAN+rVV10 is typically 20 to 30% too narrow, by our tests.", "With spin–orbit coupling a gap in r²SCAN+rVV10 is usually too narrow, so it needn't be nearer the real one than the gap without."], "caution": "Some of these results are doubtful; see the notes after them.", "structure": {"cell": {"a": 15.197, "b": 4.586, "c": 7.92, "beta": 100.07}, "sites": [["Mg", "2a", 0, 0, 0], ["Mg", "2a", 0.2507, 0, 0.7508], ["Cd", "2a", 0.5011, 0, 0.5003], ["Cd", "2a", 0.7504, 0, 0.2471], ["Te", "2a", 0.065, 0, 0.6922], ["Te", "2a", 0.3123, 0, 0.4398], ["Te", "2a", 0.5613, 0, 0.1826], ["Te", "2a", 0.814, 0, 0.9322]], "relaxed_in": "r²SCAN+rVV10", "starting_structure": "a calculated one from the Alexandria database"}, "values": {"sites": {"Mg1": {"Vzz_1e21_V_per_m2": 0.074, "asymmetry": 0.81, "Vzz_axis": "at 31° to its shortest bond (to Te)", "isotope": "25Mg", "quadrupole_coupling_size_MHz": 0.357, "highest_NQR_line_MHz": 0.098}, "Mg2": {"Vzz_1e21_V_per_m2": 0.079, "asymmetry": 0.41, "Vzz_axis": "at 36° to its shortest bond (to Te)", "isotope": "25Mg", "quadrupole_coupling_size_MHz": 0.381, "highest_NQR_line_MHz": 0.111}, "Cd1": {"Vzz_1e21_V_per_m2": -0.36, "asymmetry": 0.72}, "Cd2": {"Vzz_1e21_V_per_m2": 0.26, "asymmetry": 0.67}, "Te1": {"Vzz_1e21_V_per_m2": -9.74, "asymmetry": 0.88}, "Te2": {"Vzz_1e21_V_per_m2": -9.42, "asymmetry": 0.03}, "Te3": {"Vzz_1e21_V_per_m2": -9.5, "asymmetry": 0.97}, "Te4": {"Vzz_1e21_V_per_m2": 9.62, "asymmetry": 0.04}}}, "ground_state": {"method": "r²SCAN+rVV10", "program": "dft", "energy_above_hull_meV_per_atom": 2, "magnetic_order": "none"}, "notes_on_the_results": {"notes": ["Where the asymmetry is near 1, Vzz's sign and axis say little."]}, "run_times": {"this_property": ["r²SCAN+rVV10 single point with electric field gradients (8 atoms, 128 k-points): 36 s on 4 vCPUs (AMD EPYC)."]}}